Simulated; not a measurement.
{"formula": "TmPO4", "space_group": "I4_1/amd", "property": "the optical frequencies, with the atoms that move in each", "method": {"name": "lattice dynamics at Γ, starting from the crystal as relaxed in rev-vdW-DF2", "program": "VASP 6.6.1", "run_in": "rev-vdW-DF2", "as_run": ["VASP calculated the vibrations at Γ from displacements in rev-vdW-DF2, for the relaxed crystal."], "in_general": "The harmonic frequencies at the zone centre of the primitive cell are calculated in the ground state's own method and magnetic order, for a metal or an insulator. They leave out the longitudinal shift, anharmonicity and the rest of the zone, so they can't show that a crystal is stable. Against 15 or more crystals' measurements, r²SCAN's and HSE06's highest frequency was typically 2 or 3% off, more if soft. Our DFT code gives the force constants, or VASP the forces on displaced atoms, from which our own scripts take them. The scripts impose the crystal's symmetry and the acoustic sum rule, and find the modes.", "caveats": ["Our PAW files hold the 4f electrons of Tm in the core, as those of a trivalent ion, so its 4f moments and levels are left out unless a method treats that shell by name."]}, "notes": ["VASP calculated the vibrations at Γ from displacements in rev-vdW-DF2, for the relaxed crystal."], "structure": {"origin_choice": 2, "cell": {"a": 6.824, "c": 5.982}, "sites": [["Tm", "4a", 0, 0.75, 0.125], ["P", "4b", 0, 0.25, 0.375], ["O", "16h", 0, 0.073, 0.2122]], "relaxed_in": "rev-vdW-DF2", "starting_structure": "a measured one from the Crystallography Open Database"}, "values": {"lowest_optical_vibration_at_Γ_in_cm⁻¹": 108, "highest_vibration_at_Γ_without_the_longitudinal_shift_in_cm⁻¹": 1035}, "notes_on_the_results": {"notes": ["Optical vibrations at Γ in cm⁻¹, each with the element that has the largest share of its kinetic energy: 108 (100% O), 130 (×2, 78% Tm), 139 (95% Tm), 181 (×2, 77% O), 201 (×2, 50% O), 231 (100% O), 261 (55% O), 300 (×2, 71% O), 309 (100% O), 309 (66% O), 336 (×2, 96% O), 400 (100% O), 469 (100% O), 491 (×2, 71% O), 542 (100% O), 552 (×2, 78% O), 612 (65% O), 636 (70% O), 956 (100% O), 961 (×2, 59% O), 970 (100% O), 992 (×2, 60% O), 1032 (56% O), 1035 (61% O). In a polar crystal these are the transverse frequencies.", "Each element's frequency in cm⁻¹, if one of its atoms moved in every primitive cell, all in step, with the other atoms held, as a root mean square over sites and directions: Tm 152, P 712 and O 581. The root mean square of all the frequencies at Γ, with the three acoustic ones as zero, is 560 cm⁻¹."]}, "run_times": {"this_calculation": ["VASP, rev-vdW-DF2 forces in one displaced cell for Γ phonons, 8 runs (12 atoms, 4×4×4 k-mesh): 37 s to 1.9 min each on 16 vCPUs, summing to 8.9 min."]}}